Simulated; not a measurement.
{"material": "Si/Si₀.₃₁₂₅Ge₀.₆₈₇₅ on Si₀.₄₃₇₅Ge₀.₅₆₂₅(001)", "family": "junctions of silicon, germanium and tin", "design": {"substrate": "Si0.4375Ge0.5625", "face": "001", "first": "Si", "second": "Si0.3125Ge0.6875"}, "junction": "Si/Si₀.₃₁₂₅Ge₀.₆₈₇₅ on Si₀.₄₃₇₅Ge₀.₅₆₂₅(001)", "substrate": "Si0.4375Ge0.5625", "face": "001", "method": "VASP. Each layer is strained to the substrate's lattice and relaxed in r²SCAN+rVV10. Its band edges are HSE06's, plus the shift that spin–orbit coupling gives the valence edge in r²SCAN. A superlattice of the two, relaxed in r²SCAN, lines them up. An alloy's conduction edge is the centre of its lowest unfolded valley. Its valence edge comes from the centre of its cell's three top levels, split again by the standard three-band formula, with its parents' calculated splitting under this strain and the cell's own strength of spin–orbit coupling.", "check_against_measurements": {"summary": "Against 19 measured junctions on (001), the barrier for holes missed by 0.10 eV on average, which passed narrowly. Most were measured by only one laboratory each, 17 have pure silicon as one side, and only three differ in tin, by up to 10%. The four barriers for electrons all join silicon to alloys with at most 35% germanium, so those in germanium-rich or tin alloys are unchecked, as are junctions of germanium with its tin alloys, the (110) face and the gaps.", "properties": {"barrier for holes": {"bar": "met", "least_change_taken_as_resolved": "0.2 eV"}, "barrier for electrons": {"bar": "missed, with only four measured junctions against the six needed, though those were 0.05 eV off on average", "least_change_taken_as_resolved": "0.2 eV"}}}, "limits": "The atoms are at rest and the interfaces abrupt. Each layer is taken as coherent and uniform, whether or not it could be grown so. This method's gaps are mostly too small, by up to about 0.3 eV in cubic III–V compounds, 0.5 in cubic II–VI ones and 0.9 in ZnO, so it can close a narrow gap that is really open. Against the centre of the top levels in cells of 256 atoms, in r²SCAN without spin–orbit coupling, an alloy's valence edge was mostly within 0.04 eV, but up to 0.12 too low in alloys of very unlike anions, whose highest, partly localised level lay up to 0.18 above it. The small cell also mixes the valleys, so the conduction edge can lie 0.3 eV above the cell's lowest level, and is then uncertain by about 0.1.", "definition": "A barrier is the step in energy that a carrier meets in passing from the first layer into the second, as the mean of the superlattice's two interfaces. For electrons it is the second layer's conduction edge less the first's, and for holes the first layer's valence edge less the second's.", "barriers_eV": {"HSE06": {"electrons": 0.596, "holes": -0.353}, "HSE06 with spin–orbit coupling": {"electrons": 0.596, "holes": -0.424}}, "alignment_as_calculated": "of type II, with electrons in the first layer and holes in the second, whose edges lie 0.33 eV apart", "first_layer": {"material": "Si", "cell": "four atoms", "unstrained_a_by_Vegards_law_A": 5.432, "mean_strain_in_plane_percent": 2.26, "strain_along_growth_axis_percent": -1.74, "mean_tensile_stress_in_plane_GPa": 3.9, "mean_bond_lengths_A": {"Si–Si": 2.374}, "band_gap_eV": {"HSE06": 0.752, "HSE06 with spin–orbit coupling": 0.75}, "HSE06_valleys_above_conduction_edge_eV": {"Δ": [0.37, 0.37, 0.0], "X": [0.51, 0.51, 0.18], "L": [1.13, 1.13, 1.13, 1.13], "Γ": [2.27]}, "r2SCAN_splitting_of_top_two_valence_bands_eV": 0.269, "structure_before_relaxing": {"cell_A": [[3.928, 0.0, 0.0], [0.0, 3.928, 0.0], [0.0, 0.0, 5.319]], "symbols": ["Si", "Si", "Si", "Si"], "positions_A": [[0.0, 0.0, 0.665], [1.964, 0.0, 1.995], [1.964, 1.964, 3.324], [0.0, 1.964, 4.654]]}, "structure_after_relaxing": {"cell_A": [[3.928, 0.0, 0.0], [0.0, 3.928, 0.0], [0.0, 0.0, 5.338]], "symbols": ["Si", "Si", "Si", "Si"], "positions_A": [[-0.0, 0.0, 0.667], [1.964, -0.0, 2.002], [1.964, 1.964, 3.336], [0.0, 1.964, 4.67]]}}, "second_layer": {"material": "Si0.3125Ge0.6875", "cell": "one special quasirandom structure of 32 atoms", "unstrained_a_by_Vegards_law_A": 5.582, "mean_strain_in_plane_percent": -0.48, "strain_along_growth_axis_percent": 0.12, "mean_tensile_stress_in_plane_GPa": -0.6, "mean_bond_lengths_A": {"Ge–Ge": 2.435, "Si–Ge": 2.395, "Si–Si": 2.358}, "band_gap_eV": {"HSE06": 0.995, "HSE06 with spin–orbit coupling": 0.922}, "HSE06_valleys_above_conduction_edge_eV": {"Δ": [0.0, 0.0, 0.03], "X": [0.09, 0.11, 0.11], "L": [0.21, 0.21, 0.22, 0.22], "Γ": [0.95]}, "splitting_of_top_two_valence_bands_from_its_parents_under_this_strain_eV": 0.042, "small_cells_own_highest_level_above_the_valence_edge_eV": -0.001, "structure_before_relaxing": {"cell_A": [[7.856, 0.0, 0.0], [0.0, 7.856, 0.0], [0.0, 0.0, 11.215]], "symbols": ["Si", "Si", "Ge", "Ge", "Si", "Ge", "Si", "Si", "Si", "Ge", "Ge", "Ge", "Ge", "Ge", "Si", "Ge", "Ge", "Ge", "Ge", "Si", "Ge", "Ge", "Ge", "Ge", "Ge", "Ge", "Ge", "Ge", "Ge", "Ge", "Si", "Si"], "positions_A": [[0.0, 0.0, 0.701], [1.964, 0.0, 2.103], [1.964, 1.964, 3.505], [0.0, 1.964, 4.907], [0.0, 0.0, 6.308], [1.964, 0.0, 7.71], [1.964, 1.964, 9.112], [0.0, 1.964, 10.514], [0.0, 3.928, 0.701], [1.964, 3.928, 2.103], [1.964, 5.892, 3.505], [0.0, 5.892, 4.907], [0.0, 3.928, 6.308], [1.964, 3.928, 7.71], [1.964, 5.892, 9.112], [0.0, 5.892, 10.514], [3.928, 0.0, 0.701], [5.892, 0.0, 2.103], [5.892, 1.964, 3.505], [3.928, 1.964, 4.907], [3.928, 0.0, 6.308], [5.892, 0.0, 7.71], [5.892, 1.964, 9.112], [3.928, 1.964, 10.514], [3.928, 3.928, 0.701], [5.892, 3.928, 2.103], [5.892, 5.892, 3.505], [3.928, 5.892, 4.907], [3.928, 3.928, 6.308], [5.892, 3.928, 7.71], [5.892, 5.892, 9.112], [3.928, 5.892, 10.514]]}, "structure_after_relaxing": {"cell_A": [[7.856, 0.0, 0.0], [0.0, 7.856, 0.0], [0.0, 0.0, 11.177]], "symbols": ["Si", "Si", "Ge", "Ge", "Si", "Ge", "Si", "Si", "Si", "Ge", "Ge", "Ge", "Ge", "Ge", "Si", "Ge", "Ge", "Ge", "Ge", "Si", "Ge", "Ge", "Ge", "Ge", "Ge", "Ge", "Ge", "Ge", "Ge", "Ge", "Si", "Si"], "positions_A": [[0.03, 0.025, 0.687], [1.942, 0.002, 2.062], [1.982, 1.933, 3.481], [0.003, 1.935, 4.919], [0.004, -0.006, 6.313], [1.937, 0.003, 7.719], [1.928, 1.959, 9.109], [0.031, 1.96, 10.506], [0.006, 3.903, 0.665], [1.937, 3.926, 2.067], [1.948, 5.922, 3.456], [0.009, 5.924, 4.913], [0.008, 3.936, 6.308], [1.964, 3.924, 7.743], [1.981, 5.896, 9.103], [0.005, 5.895, 10.485], [3.898, -0.03, 0.681], [5.916, 0.005, 2.056], [5.872, 1.96, 3.504], [3.922, 1.959, 4.884], [3.923, 0.027, 6.289], [5.917, -0.024, 7.696], [5.93, 1.955, 9.115], [3.899, 1.955, 10.456], [3.925, 3.958, 0.658], [5.92, 3.922, 2.061], [5.909, 5.896, 3.48], [3.919, 5.896, 4.877], [3.918, 3.901, 6.283], [5.89, 3.952, 7.719], [5.875, 5.901, 9.108], [3.924, 5.901, 10.435]]}}, "superlattice_before_relaxing": {"cell_A": [[7.856, 0.0, 0.0], [0.0, 7.856, 0.0], [0.0, 0.0, 32.779]], "symbols": ["Si", "Si", "Si", "Si", "Si", "Si", "Si", "Si", "Si", "Si", "Si", "Si", "Si", "Si", "Si", "Si", "Si", "Si", "Si", "Si", "Si", "Si", "Si", "Si", "Si", "Si", "Si", "Si", "Si", "Si", "Si", "Si", "Si", "Si", "Si", "Si", "Si", "Si", "Si", "Si", "Si", "Si", "Si", "Si", "Si", "Si", "Si", "Si", "Si", "Si", "Ge", "Ge", "Si", "Ge", "Si", "Si", "Si", "Ge", "Ge", "Ge", "Ge", "Ge", "Si", "Ge", "Ge", "Ge", "Ge", "Si", "Ge", "Ge", "Ge", "Ge", "Ge", "Ge", "Ge", "Ge", "Ge", "Ge", "Si", "Si", "Si", "Si", "Ge", "Ge", "Si", "Ge", "Ge", "Ge", "Ge", "Ge", "Ge", "Si", "Ge", "Ge", "Ge", "Ge"], "positions_A": [[0.0, 0.0, 0.667], [1.964, 0.0, 2.002], [1.964, 1.964, 3.336], [0.0, 1.964, 4.67], [0.0, 0.0, 6.005], [1.964, 0.0, 7.339], [1.964, 1.964, 8.674], [0.0, 1.964, 10.008], [0.0, 0.0, 11.343], [1.964, 0.0, 12.677], [1.964, 1.964, 14.011], [0.0, 1.964, 15.346], [0.0, 3.928, 0.667], [1.964, 3.928, 2.002], [1.964, 5.892, 3.336], [0.0, 5.892, 4.67], [0.0, 3.928, 6.005], [1.964, 3.928, 7.339], [1.964, 5.892, 8.674], [0.0, 5.892, 10.008], [0.0, 3.928, 11.343], [1.964, 3.928, 12.677], [1.964, 5.892, 14.011], [0.0, 5.892, 15.346], [3.928, 0.0, 0.667], [5.892, 0.0, 2.002], [5.892, 1.964, 3.336], [3.928, 1.964, 4.67], [3.928, 0.0, 6.005], [5.892, 0.0, 7.339], [5.892, 1.964, 8.674], [3.928, 1.964, 10.008], [3.928, 0.0, 11.343], [5.892, 0.0, 12.677], [5.892, 1.964, 14.011], [3.928, 1.964, 15.346], [3.928, 3.928, 0.667], [5.892, 3.928, 2.002], [5.892, 5.892, 3.336], [3.928, 5.892, 4.67], [3.928, 3.928, 6.005], [5.892, 3.928, 7.339], [5.892, 5.892, 8.674], [3.928, 5.892, 10.008], [3.928, 3.928, 11.343], [5.892, 3.928, 12.677], [5.892, 5.892, 14.011], [3.928, 5.892, 15.346], [0.03, 0.025, 16.7], [1.942, 0.002, 18.075], [1.982, 1.933, 19.494], [0.003, 1.935, 20.932], [0.004, 7.85, 22.326], [1.937, 0.003, 23.732], [1.928, 1.959, 25.122], [0.031, 1.96, 26.519], [0.006, 3.903, 16.678], [1.937, 3.926, 18.08], [1.948, 5.922, 19.469], [0.009, 5.924, 20.926], [0.008, 3.936, 22.321], [1.964, 3.924, 23.756], [1.981, 5.896, 25.116], [0.005, 5.895, 26.498], [3.898, 7.826, 16.694], [5.916, 0.005, 18.069], [5.872, 1.96, 19.517], [3.922, 1.959, 20.897], [3.923, 0.027, 22.302], [5.917, 7.832, 23.709], [5.93, 1.955, 25.128], [3.899, 1.955, 26.469], [3.925, 3.958, 16.671], [5.92, 3.922, 18.074], [5.909, 5.896, 19.493], [3.919, 5.896, 20.89], [3.918, 3.901, 22.296], [5.89, 3.952, 23.732], [5.875, 5.901, 25.121], [3.924, 5.901, 26.448], [0.03, 0.025, 27.877], [1.942, 0.002, 29.252], [1.982, 1.933, 30.671], [0.003, 1.935, 32.11], [0.006, 3.903, 27.855], [1.937, 3.926, 29.257], [1.948, 5.922, 30.646], [0.009, 5.924, 32.104], [3.898, 7.826, 27.872], [5.916, 0.005, 29.246], [5.872, 1.96, 30.694], [3.922, 1.959, 32.074], [3.925, 3.958, 27.848], [5.92, 3.922, 29.251], [5.909, 5.896, 30.67], [3.919, 5.896, 32.067]]}, "superlattice_after_relaxing": {"cell_A": [[7.856, 0.0, 0.0], [0.0, 7.856, 0.0], [0.0, 0.0, 32.779]], "symbols": ["Si", "Si", "Si", "Si", "Si", "Si", "Si", "Si", "Si", "Si", "Si", "Si", "Si", "Si", "Si", "Si", "Si", "Si", "Si", "Si", "Si", "Si", "Si", "Si", "Si", "Si", "Si", "Si", "Si", "Si", "Si", "Si", "Si", "Si", "Si", "Si", "Si", "Si", "Si", "Si", "Si", "Si", "Si", "Si", "Si", "Si", "Si", "Si", "Si", "Si", "Ge", "Ge", "Si", "Ge", "Si", "Si", "Si", "Ge", "Ge", "Ge", "Ge", "Ge", "Si", "Ge", "Ge", "Ge", "Ge", "Si", "Ge", "Ge", "Ge", "Ge", "Ge", "Ge", "Ge", "Ge", "Ge", "Ge", "Si", "Si", "Si", "Si", "Ge", "Ge", "Si", "Ge", "Ge", "Ge", "Ge", "Ge", "Ge", "Si", "Ge", "Ge", "Ge", "Ge"], "positions_A": [[0.0, 0.004, 0.708], [1.974, 0.004, 2.016], [1.967, 1.965, 3.349], [-0.0, 1.965, 4.675], [-0.0, -0.002, 6.004], [1.964, -0.0, 7.339], [1.965, 1.964, 8.672], [-0.001, 1.964, 10.001], [0.0, -0.001, 11.33], [1.96, -0.001, 12.663], [1.957, 1.965, 13.99], [0.005, 1.96, 15.343], [0.006, 3.924, 0.697], [1.972, 3.924, 2.012], [1.969, 5.891, 3.341], [-0.0, 5.891, 4.668], [-0.0, 3.929, 6.005], [1.964, 3.928, 7.339], [1.965, 5.892, 8.672], [-0.001, 5.891, 10.0], [-0.002, 3.929, 11.332], [1.959, 3.929, 12.663], [1.952, 5.891, 13.994], [0.005, 5.895, 15.356], [3.928, 0.023, 0.668], [5.882, 0.004, 2.014], [5.889, 1.967, 3.345], [3.929, 1.964, 4.68], [3.929, -0.001, 6.009], [5.893, -0.0, 7.339], [5.892, 1.964, 8.67], [3.929, 1.964, 10.005], [3.929, -0.0, 11.337], [5.897, -0.001, 12.665], [5.9, 1.959, 14.001], [3.924, 1.961, 15.303], [3.922, 3.905, 0.66], [5.884, 3.924, 2.002], [5.887, 5.889, 3.337], [3.929, 5.892, 4.677], [3.928, 3.929, 6.009], [5.893, 3.928, 7.339], [5.891, 5.892, 8.67], [3.929, 5.891, 10.005], [3.93, 3.928, 11.34], [5.897, 3.929, 12.674], [5.905, 5.897, 14.004], [3.924, 5.895, 15.304], [0.025, 0.01, 16.695], [1.941, 0.008, 18.069], [1.978, 1.932, 19.497], [0.003, 1.934, 20.937], [0.005, 7.848, 22.327], [1.936, 0.003, 23.734], [1.928, 1.959, 25.124], [0.032, 1.959, 26.523], [0.0, 3.918, 16.673], [1.934, 3.92, 18.077], [1.949, 5.924, 19.461], [0.01, 5.924, 20.923], [0.009, 3.938, 22.322], [1.964, 3.924, 23.759], [1.981, 5.897, 25.117], [0.006, 5.896, 26.499], [3.901, 7.856, 16.685], [5.915, 0.007, 18.072], [5.874, 1.959, 19.522], [3.921, 1.959, 20.897], [3.921, 0.027, 22.302], [5.917, 7.832, 23.709], [5.931, 1.955, 25.13], [3.898, 1.954, 26.472], [3.927, 3.928, 16.671], [5.922, 3.921, 18.081], [5.905, 5.897, 19.495], [3.916, 5.896, 20.89], [3.917, 3.9, 22.296], [5.89, 3.952, 23.733], [5.875, 5.902, 25.123], [3.924, 5.903, 26.449], [0.031, 0.024, 27.882], [1.942, -0.001, 29.261], [1.989, 1.937, 30.672], [0.005, 1.959, 32.102], [0.007, 3.904, 27.858], [1.94, 3.928, 29.259], [1.949, 5.919, 30.657], [0.004, 5.898, 32.116], [3.897, 7.824, 27.876], [5.917, 0.006, 29.251], [5.866, 1.963, 30.695], [3.922, 1.959, 32.089], [3.924, 3.96, 27.846], [5.918, 3.922, 29.25], [5.908, 5.892, 30.671], [3.925, 5.896, 32.083]]}, "run_times": ["r²SCAN+rVV10 relaxation of a strained layer in VASP, 2 runs (4 to 32 atoms): 85 to 2,728 s each on 16 vCPUs (AMD EPYC).", "r²SCAN and HSE06 levels of a strained layer in VASP, 2 runs (4 to 32 atoms): 29 to 2,645 s each on 16 vCPUs (AMD EPYC).", "r²SCAN levels of a strained layer, without and with spin–orbit coupling, in VASP, 2 runs (4 to 32 atoms): 30 to 894 s each on 16 vCPUs (AMD EPYC).", "r²SCAN relaxation of the superlattice in VASP (96 atoms): 313 s on 60 vCPUs (AMD EPYC)."]}